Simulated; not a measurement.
{"formula": "NaTiSn(PO4)3", "space_group": "R3c", "property": "electric field gradients and quadrupole couplings", "method": {"name": "r²SCAN", "program": "dft", "known_error": "In our tests on 74 crystals, 83 quadrupole couplings of various elements lay typically 10% from the measured ones, and within 25% four times in five, though small ones can be far off."}, "notes": ["The gradients are for atoms at rest. Vzz is the tensor's principal value of largest size. A coupling is the size of eQVzz/h, for the isotope's tabulated quadrupole moment Q (Stone, IAEA, INDC(NDS)-0833, 2021). A site's number counts its element's sites in the structure's order.", "Spin–orbit coupling is left out, which can move the gradients at and beside Sn. In our tests it moved some heavy elements' by next to nothing, and Bi's in Bi₂Se₃ by over half.", "The remaining notes are on the crystal's structure and ground state.", "In a wide-gap oxide of Ti, V, Nb, Ta, Mo or W, the gap in r²SCAN is typically 0 to 15% below the measured edge of absorption, by our tests."], "structure": {"cell": {"a": 8.605, "c": 21.993}, "sites": [["Na", "6a", 0, 0, -0.0002], ["Ti", "6a", 0, 0, 0.1434], ["Sn", "6a", 0, 0, 0.3535], ["P", "18b", 0.0035, 0.2923, 0.2485], ["O", "18b", 0.0146, 0.1882, 0.9126], ["O", "18b", 0.0174, 0.1946, 0.1921], ["O", "18b", 0.1478, 0.4582, 0.9732], ["O", "18b", 0.1752, 0.4756, 0.2525]], "relaxed_in": "r²SCAN", "starting_structure": "a calculated one from the Materials Project"}, "values": {"sites": {"Na": {"Vzz_1e21_V_per_m2": -1.0, "asymmetry": 0.0, "Vzz_axis": "along c", "isotope": "23Na", "quadrupole_coupling_size_MHz": 2.5, "highest_NQR_line_MHz": 1.25}, "Ti": {"Vzz_1e21_V_per_m2": -0.51, "asymmetry": 0.0, "isotope": "49Ti", "quadrupole_coupling_size_MHz": 3.03, "highest_NQR_line_MHz": 0.65}, "Sn": {"Vzz_1e21_V_per_m2": 0.87, "asymmetry": 0.0}, "P": {"Vzz_1e21_V_per_m2": 0.82, "asymmetry": 0.44}, "O1": {"Vzz_1e21_V_per_m2": 11.2, "asymmetry": 0.43, "isotope": "17O", "quadrupole_coupling_size_MHz": 6.94, "highest_NQR_line_MHz": 2.01}, "O2": {"Vzz_1e21_V_per_m2": 9.89, "asymmetry": 0.07, "isotope": "17O", "quadrupole_coupling_size_MHz": 6.12, "highest_NQR_line_MHz": 1.83}, "O3": {"Vzz_1e21_V_per_m2": 11.9, "asymmetry": 0.21, "isotope": "17O", "quadrupole_coupling_size_MHz": 7.34, "highest_NQR_line_MHz": 2.18}, "O4": {"Vzz_1e21_V_per_m2": 9.59, "asymmetry": 0.26, "isotope": "17O", "quadrupole_coupling_size_MHz": 5.94, "highest_NQR_line_MHz": 1.76}}}, "ground_state": {"method": "r²SCAN", "program": "dft", "energy_above_hull_meV_per_atom": 4, "magnetic_order": "none"}, "run_times": {"this_property": ["r²SCAN single point with electric field gradients (36 atoms, 108 k-points): 17 s on 16 vCPUs (Intel Xeon)."]}}